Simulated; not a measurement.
{"formula": "AlO(OH)", "space_group": "Pnma", "property": "relaxed structure and ground state", "method": {"name": "PBE", "program": "dft", "in_general": "The crystal is relaxed with density functional theory in a plane-wave PAW code, using PBE, a GGA functional, with spin. DFT starts from a learned potential's guess (PET-MAD or PET-OMat) where that lies near the starting structure, and from the starting structure too where the guess goes far. A few collinear magnetic orders are tried wherever a moment survives, and the relaxation keeps the starting symmetry unless such an order lowers it. All this is at 0 K, for perfectly ordered crystals, without zero-point energy, spin–orbit coupling, a Hubbard U or long-range dispersion forces."}, "structure": {"cell": {"a": 9.518, "b": 2.873, "c": 4.44}, "sites": [["Al", "4c", 0.144, 0.25, 0.0502], ["O", "4c", 0.3028, 0.25, 0.7961], ["O", "4c", 0.4447, 0.25, 0.3062], ["H", "4c", 0.4088, 0.25, 0.0924]], "relaxed_in": "PBE", "starting_structure": "a measured one from the Crystallography Open Database", "before_relaxation": {"space_group": "Pnma", "cell": {"a": 9.425, "b": 2.845, "c": 4.401}, "sites": [["Al", "4c", 0.1446, 0.25, 0.0448], ["O", "4c", 0.3012, 0.25, 0.7877], ["O", "4c", 0.4465, 0.25, 0.303], ["H", "4c", 0.4124, 0.25, 0.0905]]}}, "values": {"volume_Å3_per_atom": 7.59, "density_g_per_cm3": 3.28, "formation_energy_eV_per_atom": -2.271, "band_gap_eV": 5.54, "least_direct_gap_eV": 5.54, "magnetic_order": "none"}, "measured": ["Measured at an unlisted temperature: a = 9.425 Å, b = 2.845 Å and c = 4.401 Å (Hill, Physics and Chemistry of Minerals, 1979; COD 9005758). The relaxed volume is 2.9% larger. In the measured cell, the relaxed fractional coordinates put every atom within 0.04 Å of its measured place."], "notes_on_the_results": {"notes": ["Relaxed AlO(OH): space group Pnma, 16 atoms in the primitive cell, 7.59 Å³ per atom, 3.28 g/cm³", "Neighbours: Al has 6 O at 1.87 to 2.00 Å [AlO₆ octahedron, angles 77 to 100°]. O1 has 1 H at 1.66 Å on another atom and 3 Al (2 at 1.87 and 1 at 1.89 Å). O2 has 1 H at 1.01 Å and 3 Al (2 at 1.99 and 1 at 2.00 Å). H has 1 O at 1.01 Å, and faces 1 O at 1.66 Å (O–H···O 162°). The shortest Al–Al distance is 2.87 Å.", "Formation energy: −2.271 eV per atom, from fcc Al (space group Fm-3m), O₂ molecules and H₂ molecules.", "Magnetism: no moments survive from a start with parallel spins.", "Band gap (PBE): 5.54 eV, direct, at Γ."]}, "run_times": {"this_calculation": ["PBE single point, 2 runs (16 atoms): 5 s (80 k-points, spin-polarised) and 6 s (300 k-points) on 4 vCPUs (AMD EPYC).", "PBE relaxation (16 atoms, 80 k-points, 8 steps): 6 s on 4 vCPUs (AMD EPYC).", "PBE single point with band energies, 2 runs (16 atoms, 80 k-points): 3 s (bands at 4 k-points) and 6 s (bands at 118 k-points) on 4 vCPUs (AMD EPYC).", "Together these used 1.7 vCPU-minutes."]}}